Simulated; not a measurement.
{"formula": "Ba2TaMoO6", "space_group": "Fm-3m", "property": "magnetocrystalline anisotropy and orbital moments", "method": {"name": "r²SCAN with spin–orbit coupling, in the projected form, by second variation", "program": "dft", "known_error": "On insulators with first-row d³ or high-spin d⁵ ions in our tests, it missed the measured anisotropy by up to 0.35 meV per magnetic atom. On eight of those in the DFT code, second variation missed by up to 0.13 meV, which was half of that crystal's measured value, and gave the wrong sign for one with a tiny anisotropy. r²SCAN has no unique form for spins that can tilt. On 60 random magnets with small cells, in the DFT code but with older PAW data and coarser k-meshes, the spin–orbit part in its multicollinear form, which we trust less, differed from the projected form's by a median of 21%, and had the other sign for 6. In the projected form, second variation came within 10% of self-consistent runs for 56 of the 58 of those that had both."}, "notes": ["These values belong to the calculated collinear order, which may well not be the real one, and another order would have others.", "Spin–orbit coupling is added to the collinear state by second variation. In r²SCAN the spin moments within atomic spheres are Mo ±1.56 μB. This calculation leaves out the U, so its moments and gap differ from the ground state's. Without spin–orbit coupling, and on a rough k-mesh, the gap is about 0.6 eV.", "With so heavy an element, second variation can be a third off a self-consistent result.", "With 4d and 5d ions we have set three insulators against measurements, whose sizes are uncertain by a factor of two or three. For SrRu₂O₆ and NaOsO₃ r²SCAN gave the measured easy axis, but a smaller size, by up to about five times, or fifteen with canting left out. For (NH₄)₂ReF₆, with rubidium standing in for its ammonium, it gave about twice the size that a powder's susceptibility suggests, and the other sign.", "The anisotropy is for 0 K, and includes the dipolar energy. We haven't tested the orbital moments against measurements.", "The remaining notes are on the crystal's structure and ground state.", "The gap in r²SCAN+U may be too narrow, but a U on Mo or W can also open a gap in a crystal that is really a metal.", "r²SCAN+U can choose the wrong magnetic order, or give one to a crystal that really has none."], "caution": "Some of these results are doubtful; see the notes after them.", "values": {"anisotropy_constant_MJ_per_m3": 0.15, "anisotropy_energy_meV_per_magnetic_atom": 0.13, "easy_axis": "c", "direction_is_clear_of_the_known_error": false, "orbital_moments_μB": {"spins along c": {"Ta": -0.01, "Mo": -0.065}, "spins along a": {"Ta": -0.001, "Mo": -0.062}}}, "structure": {"cell": {"a": 8.233}, "sites": [["Ba", "8c", 0.25, 0.25, 0.25], ["Ta", "4a", 0, 0, 0], ["Mo", "4b", 0.5, 0.5, 0.5], ["O", "24e", 0.242, 0, 0]], "relaxed_in": "r²SCAN+U (U = 2.7 eV on Mo)", "starting_structure": "a calculated one from the Alexandria database"}, "ground_state": {"method": "r²SCAN+U", "program": "dft", "energy_above_hull_meV_per_atom": 0, "magnetic_order": "antiferromagnetic"}, "notes_on_the_results": {"notes": ["In the calculated order, spins are opposed in 2/3 of the Mo–Mo pairs at 5.82 Å and in none at 8.23 Å. The real crystal's pattern can be another.", "The easy axis comes out as c. Spins at right angles to it, along a, cost 0.131 meV per magnetic atom more, so K = 0.151 MJ/m³. In our tests on insulators semilocal functionals have missed by as much as this K, so which direction is easiest is in some doubt. The order has less symmetry than the crystal, and this is for the domain whose spins are reversed by the shortest step along [011] and kept by that along [110].", "In meV per magnetic atom, the energy along a less that along c is made of +0.143 from spin–orbit coupling in second variation and −0.011 from the dipolar fields between the atoms (without a sample's shape). Half the change in each element's spin–orbit energy is Ba +0.002, Ta +0.020, Mo +0.137, O −0.002. That splits what two elements cause together equally between them, and would add up to the first part if second order were exact.", "Orbital moments are means over a site's atoms, projected on orthogonalised (Löwdin) atomic orbitals, in second variation, and positive where parallel to the atom's spin.", "The dipolar part is summed over the spin density of the run without spin–orbit coupling. It leaves out each atom's field on itself, taking an atom to be all the points that lie nearest to it. With touching spheres as the atoms, it would be −0.012 meV per magnetic atom, in place of −0.011.", "In its projected form, r²SCAN sees the spin density only along the direction that is being tested, so a tilt of the spins away from that direction has no exchange field.", "The finest k-mesh has 512 points, with a smearing of 0.05 eV. The directions are compared by their free energies at that smearing. The PAW data and the cutoff, of 594 eV, are the defaults of the DFT code.", "The remaining notes are on the crystal's structure and ground state.", "The lowest calculated mixture of competing phases rests on the fitted energy of Mo, with which that metal's compounds are usually off by 0.1 eV for each of its atoms, and seldom by over 0.3. Alloys and other metal-rich compounds of Mo are left out in r²SCAN+U, and one of them might lower the mixture."]}, "run_times": {"this_property": ["r²SCAN single point, 2 runs (20 atoms, spin-polarised): 32 s (32 k-points) and 36 s (64 k-points) on 4 vCPUs (Intel Xeon).", "NumPy and SciPy, dipolar sum over the spin density: 19 s on 4 vCPUs (Intel Xeon).", "r²SCAN single point with force-theorem magnetic anisotropy, continued from the converged state, 2 runs (20 atoms, 64 k-points, spin-polarised): 2.6 min and 6.7 min (512-point k-mesh for the non-self-consistent bands) on 4 vCPUs (Intel Xeon).", "Together these used 43 vCPU-minutes."]}}